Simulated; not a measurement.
{"what": "Decomposition of Si2Cl6 in the gas", "formula": "Si2Cl6", "about": "The first step by which one uncharged molecule falls into two, in the gas, which competes with atomic layer deposition. Routes of several steps, chains of radicals, reactions between molecules and those on surfaces weren't searched, and any of them can be far faster. The molecule is a precursor, a co-reactant or a possible by-product of a cycle that deposits a conductor, and may never have been made. Formulas show which atoms are joined, and no multiple bonds.", "method": {"program": "The DFT code, in Gaussian basis sets, with all electrons and scalar relativity (X2C), but for the values that are marked as in plane waves.", "search": "The learned potential OrbMol-v2 searched each species' shapes, conformers and spins. It also ranked the breaking of every bond outside a ring, and the usual eliminations, in which an atom or group moves through a ring of up to six to another that then leaves. It sought the saddles of up to six with low products. DFT followed the loss of each ligand from a metal, and what the potential found likeliest of the rest. Retro-ene steps, those that break two bonds of a ring, and most within one alkyl group weren't searched.", "structures": "The lowest few forms of each low spin, and the saddles, were relaxed in PBE0-D3(BJ), which also gave the harmonic vibrations. That used x2c-TZVPPall on C and H, and the energies' basis on other atoms.", "energies": "Single points on those structures, each with a search for lower electronic states, in x2c-TZVPPall (quadruple zeta from K on) with added diffuse functions, and with no counterpoise correction. Open shells are unrestricted, and so is a singlet where that lowers it. Each species has the spin that is lowest in ωB97M-V, which is the main method, and a saddle has the molecule's. ωB97M(2) is a double hybrid, which can fail badly for a partly filled d shell.", "CCSD(T)": "On restricted Hartree–Fock orbitals, in x2c-TZVPPall, plus MP2's change on going to x2c-QZVPPall with added diffuse functions. Hf to Hg instead have cc-pwCVTZ-PP and cc-pwCVQZ-PP, with core potentials. The valence is correlated, with any shells just under it. It isn't extrapolated to a complete basis.", "plane_waves": "Four functionals that are used on metals' surfaces are shown for comparison, and enter no rate. They are PAW single points on the same structures and spins, with 10 Å or more between periodic images, and cutoffs centred on 510 or 570 eV. RPBE has no dispersion, and optB88-vdW is close kin to rev-vdW-DF2, so their agreement shows little.", "thermal_terms": "An ideal gas of rigid rotors with unscaled harmonic vibrations, in one conformer. The entropy of modes under about 100 cm⁻¹ is damped by Grimme's formula. All the methods share these terms, and the spin–orbit shift.", "charges_and_bond_orders": "Intrinsic charges come from the DFT code's own form of intrinsic atomic orbitals, and bond orders are Wiberg–Mayer indices in similar orbitals.", "rates": "A channel with a saddle has transition-state theory's rate, with no tunnelling. One without is a rough ceiling, as no path was calculated: the equilibrium constant, times the rate at which its products would rejoin at every collision of hard spheres 5 Å across. That ceiling and kT/h cap every channel. A barrier to rejoining, a change of spin or the need to line up can make the real rate lower by powers of ten. Each is then slowed to 100 Pa of N2 by Lindemann and Hinshelwood's formula, with strong collisions and harmonic states. They're forward rates alone, and an error of 10 kJ/mol changes one 8-fold at 300 °C. The shared entropies' error can be tenfold too, and isn't in the spread."}, "check_against_measurements": "A check on 9 measured activation energies (of β-hydride elimination from alkyls of B, Al and Ga, and of the decay of SiH4, Si2H6 and GeH4) missed its marks, as only 5 gave a saddle in PBE0. With ωB97M-V added for such saddles, 9 of the same cases give one, and ωB97M-V is off by a mean of 10 kJ/mol (6.3%), and most on Si2H6, whose saddle lies under its products. Its changes between like molecules are 83% off, and too few are clear for a verdict. On 36 measured main-group bond enthalpies (nearly all to H, halogens or alkyls, and none of them to Ga or In), ωB97M-V is off by a mean of 10 kJ/mol (3.1%), and passes the marks that were set beforehand. Those had too few cases like this molecule's fastest channel to check it. Against 5 measured rates of silanes' and aluminium alkyls' eliminations at high pressure, the rates were off by a mean factor of 18.1 in ωB97M-V, 19.8 in PBE0-D3(BJ) and 86.0 in r²SCAN-D4. As free-energy barriers, in ωB97M-V, 8 differences between them of over 0.2 eV (0.68 on average) were 29% off, and 100% had the right sign. So ωB97M-V missed our pass mark (tenfold, with differences under 50% off and 85% right in sign). No transition metal's rate was checked, nor the slowing at low pressure.", "searched": {"starts_of_the_molecule": 16, "channels_ranked_by_the_learned_potential": 5, "saddles_sought": 1, "saddles_that_it_found": 1}, "channels": [{"reaction": "Si2Cl6 → SiCl4 + SiCl2", "how": "Cl and Si join and leave the same Si", "products_less_the_molecule": {"enthalpy_at_298_K_kJ_per_mol": {"ωB97M-V": 128.4, "PBE0-D3(BJ)": 157.2, "r²SCAN-D4": 156.2, "ωB97M(2)": 135.1, "CCSD(T)": 139.1}, "agreement": "They agree on its sign, and span 29 kJ/mol, or 22% of ωB97M-V's.", "the_same_in_plane_waves": {"rev-vdW-DF2": 127.7, "r²SCAN+rVV10": 155.6, "optB88-vdW": 128.9, "RPBE": 106.7}, "PBE0-D3(BJ)_entropy_at_298_K_and_1_bar_J_per_mol_K": 168}, "saddle": {"notes": "It's the lowest of 16 tries with the learned potential, refined in PBE0-D3(BJ). It was followed downhill to both sides in PBE0-D3(BJ).", "over_the_molecule": {"enthalpy_at_298_K_kJ_per_mol": {"ωB97M-V": 185.7, "PBE0-D3(BJ)": 189.9, "r²SCAN-D4": 190.5, "ωB97M(2)": 195.4, "CCSD(T)": 199.7}, "agreement": "They agree on its sign, and span 14 kJ/mol, or 8% of ωB97M-V's.", "the_same_in_plane_waves": {"rev-vdW-DF2": 169.7, "r²SCAN+rVV10": 189.4, "optB88-vdW": 172.7, "RPBE": 175.1}, "PBE0-D3(BJ)_entropy_at_298_K_and_1_bar_J_per_mol_K": 5}, "in_PBE0-D3(BJ)": {"imaginary_wavenumber_cm⁻¹": 131, "breaking": [{"bond": "Si–Cl", "length_Å": 2.467, "PBE0_order": 0.45}, {"bond": "Si–Si", "length_Å": 2.539, "PBE0_order": 0.49}], "forming": [{"bond": "Si–Cl", "length_Å": 2.18, "PBE0_order": 0.61}], "atoms_Å": "Cl 0.000 0.000 0.000; Si 0.736 -1.404 -1.291; Cl 2.687 -0.755 -1.486; Cl 1.039 -3.311 -0.621; Si -1.617 -2.003 -2.034; Cl 0.253 -1.159 -3.403; Cl -2.111 -3.712 -3.051; Cl -3.077 -0.634 -2.474"}}, "forward_rate_at_300_°C": {"log10_per_s_in_100_Pa_of_N2": {"ωB97M-V": -3.5, "PBE0-D3(BJ)": -3.9, "r²SCAN-D4": -4.0, "ωB97M(2)": -4.4, "CCSD(T)": -4.8}, "in_ωB97M-V": {"at_high_pressure": {"log10_per_s": -3.5, "Arrhenius_energy_kJ_per_mol": 190, "log10_of_the_prefactor_per_s": 13.8}, "log10_of_the_share_of_10_Pa_of_this_reactant_that_this_step_alone_would_split_at_equilibrium": 0.0}}}, {"reaction": "Si2Cl6 → 2 SiCl3", "how": "a covalent bond breaks", "products_less_the_molecule": {"enthalpy_at_298_K_kJ_per_mol": {"ωB97M-V": 325.2, "PBE0-D3(BJ)": 307.9, "r²SCAN-D4": 290.7, "ωB97M(2)": 325.5, "CCSD(T)": 323.8}, "agreement": "They agree on its sign, and span 35 kJ/mol, or 11% of ωB97M-V's.", "the_same_in_plane_waves": {"rev-vdW-DF2": 286.1, "r²SCAN+rVV10": 289.9, "optB88-vdW": 287.1, "RPBE": 250.7}, "PBE0-D3(BJ)_entropy_at_298_K_and_1_bar_J_per_mol_K": 194}, "ceiling_on_the_forward_rate_at_300_°C": {"log10_per_s_in_100_Pa_of_N2": {"ωB97M-V": -9.8, "PBE0-D3(BJ)": -8.2, "r²SCAN-D4": -6.7, "ωB97M(2)": -9.8, "CCSD(T)": -9.7}, "in_ωB97M-V": {"at_high_pressure": {"log10_per_s": -9.8, "Arrhenius_energy_kJ_per_mol": 327, "log10_of_the_prefactor_per_s": 20.0}, "log10_of_the_share_of_10_Pa_of_this_reactant_that_this_step_alone_would_split_at_equilibrium": -7.9}}}, {"reaction": "Si2Cl6 → SiCl2SiCl3 + Cl", "how": "a covalent bond breaks", "products_less_the_molecule": {"enthalpy_at_298_K_kJ_per_mol": {"ωB97M-V": 452.7, "PBE0-D3(BJ)": 436.8, "r²SCAN-D4": 436.2, "ωB97M(2)": 450.2, "CCSD(T)": 444.2}, "agreement": "They agree on its sign, and span 17 kJ/mol, or 4% of ωB97M-V's.", "the_same_in_plane_waves": {"rev-vdW-DF2": 429.3, "r²SCAN+rVV10": 437.9, "optB88-vdW": 425.2, "RPBE": 399.0}, "spin–orbit_shift_within_those_kJ_per_mol (only degenerate radicals' and atoms' first-order lowering)": -3.7, "PBE0-D3(BJ)_entropy_at_298_K_and_1_bar_J_per_mol_K": 158}, "ceiling_on_the_forward_rate_at_300_°C": {"log10_per_s_in_100_Pa_of_N2": {"ωB97M-V": -23.2, "PBE0-D3(BJ)": -21.7, "r²SCAN-D4": -21.6, "ωB97M(2)": -22.9, "CCSD(T)": -22.4}, "in_ωB97M-V": {"at_high_pressure": {"log10_per_s": -23.2, "Arrhenius_energy_kJ_per_mol": 452, "log10_of_the_prefactor_per_s": 18.0}, "log10_of_the_share_of_10_Pa_of_this_reactant_that_this_step_alone_would_split_at_equilibrium": -14.5}}}], "these_channels_together": {"conditions": "10 Pa of the vapour in 100 Pa of N2. In ωB97M-V at 300 °C the fastest is Si2Cl6 → SiCl4 + SiCl2, which has the rate of its saddle. It's for single molecules, with no oligomer counted.", "fastest_of_them_at_300_°C": "the same in every method", "log10_of_the_forward_rate_per_s": {"100 °C": {"ωB97M-V": -12.8, "PBE0-D3(BJ)": -13.4, "r²SCAN-D4": -13.5, "ωB97M(2)": -14.2, "CCSD(T)": -14.8}, "200 °C": {"ωB97M-V": -7.2, "PBE0-D3(BJ)": -7.7, "r²SCAN-D4": -7.7, "ωB97M(2)": -8.3, "CCSD(T)": -8.7}, "300 °C": {"ωB97M-V": -3.5, "PBE0-D3(BJ)": -3.9, "r²SCAN-D4": -4.0, "ωB97M(2)": -4.4, "CCSD(T)": -4.8}, "400 °C": {"ωB97M-V": -1.0, "PBE0-D3(BJ)": -1.3, "r²SCAN-D4": -1.3, "ωB97M(2)": -1.7, "CCSD(T)": -2.1}}, "spread_across_methods_in_powers_of_ten": {"100 °C": 2.0, "200 °C": 1.5, "300 °C": 1.3, "400 °C": 1.1}, "°C_at_which_the_forward_rate_reaches_0.01_per_s": {"ωB97M-V": 355, "PBE0-D3(BJ)": 370, "r²SCAN-D4": 370, "ωB97M(2)": 390, "CCSD(T)": 405}, "°C_at_which_Si2Cl6 → SiCl4 + SiCl2_alone_would_split_1%_of_10_Pa_of_its_reactant_at_equilibrium": {"ωB97M-V": 125, "PBE0-D3(BJ)": 210, "r²SCAN-D4": 205, "ωB97M(2)": 145, "CCSD(T)": 155}}, "species": [{"species": "Si2Cl6", "spin_in_ωB97M-V": "singlet", "in_PBE0-D3(BJ)": {"bond_lengths_Å": {"Si–Cl": [2.03], "Si–Si": [2.33]}, "dipole_moment_D": 0.0, "highest_filled_level_eV": -8.73, "orbital_gap_eV": 7.58, "zero_point_energy_kJ_per_mol": 32.0, "entropy_at_298_K_J_per_mol_K": 446, "atoms_Å": "Cl 0.000 0.000 0.000; Si 0.946 -0.403 -1.753; Cl 2.209 1.121 -2.214; Cl 1.999 -2.132 -1.579; Si -0.639 -0.630 -3.445; Cl 0.304 -1.038 -5.199; Cl -1.906 -2.149 -2.981; Cl -1.686 1.103 -3.621"}}, {"species": "SiCl3", "spin_in_ωB97M-V": "doublet", "in_PBE0-D3(BJ)": {"bond_lengths_Å": {"Si–Cl": [2.04]}, "atoms_Å": "Cl 0.000 0.000 0.000; Si -0.946 -0.781 -1.634; Cl -1.088 -2.809 -1.432; Cl -2.818 0.021 -1.785"}}, {"species": "Cl", "spin_in_ωB97M-V": "doublet"}, {"species": "SiCl2SiCl3", "spin_in_ωB97M-V": "doublet", "in_PBE0-D3(BJ)": {"bond_lengths_Å": {"Si–Cl": [2.04, 2.05], "Si–Si": [2.35]}, "atoms_Å": "Cl 0.000 0.000 0.000; Si -0.169 -2.041 0.055; Cl -1.711 -2.643 -1.153; Si 1.818 -2.965 -0.787; Cl 3.364 -2.324 0.369; Cl 2.154 -2.422 -2.720; Cl 1.682 -4.993 -0.673"}}, {"species": "SiCl4", "spin_in_ωB97M-V": "singlet", "in_PBE0-D3(BJ)": {"bond_lengths_Å": {"Si–Cl": [2.02]}, "atoms_Å": "Cl 0.000 0.000 0.000; Si 0.211 -0.644 -1.905; Cl -1.615 -0.914 -2.731; Cl 1.220 -2.396 -1.915; Cl 1.238 0.732 -2.972"}}, {"species": "SiCl2", "spin_in_ωB97M-V": "singlet", "in_PBE0-D3(BJ)": {"bond_lengths_Å": {"Si–Cl": [2.08]}, "atoms_Å": "Cl 0.000 0.000 0.000; Si 1.859 0.891 -0.262; Cl 1.871 1.216 -2.315"}}], "relaxed_again_in_plane_waves": {"method": "From the same search, relaxed in rev-vdW-DF2 with the spin held, and with vibrations by finite differences. Its entropy is harmonic, at 1 bar, with softer modes raised to 50 cm⁻¹.", "species": [{"species": "Si2Cl6", "in_rev-vdW-DF2": {"spin": "singlet", "entropy_at_298_K_J_per_mol_K": 463, "wavenumbers_cm⁻¹_(imaginary_as_negative)": "21 57 57 115 115 120 164 164 198 198 229 332 435 567 567 579 579 596"}}]}, "run_times": ["search over shapes, conformers and spins, with the learned potential OrbMol-v2, 5 runs (3 to 8 atoms): 7 to 32 s each on 4 vCPUs (AMD EPYC, Intel Xeon).", "rev-vdW-DF2 relaxations and vibrations in plane waves, in the DFT code (8 atoms): 1,065 s on 8 vCPUs (AMD EPYC).", "single points in four functionals in plane waves, in the DFT code, 8 runs (1 to 8 atoms): 49 to 276 s each on 8 vCPUs (AMD EPYC).", "PBE0-D3(BJ) relaxations and vibrations, in the DFT code (8 atoms): 299 s on 8 vCPUs (AMD EPYC).", "single points in four functionals, with PBE0's charges and bond orders, in the DFT code, 2 runs (8 atoms): 32 to 47 s each on 8 vCPUs (AMD EPYC).", "survey of the ways to fall apart, with the learned potential OrbMol-v2 (8 atoms): 23 s on 4 vCPUs (Intel Xeon).", "CCSD(T) in a triple-zeta basis, and MP2 in a quadruple-zeta one, in the DFT code, 3 runs (7 to 8 atoms): 76 to 225 s each on 16 vCPUs (AMD EPYC).", "PBE0-D3(BJ) relaxations and vibrations, in the DFT code, 5 runs (1 to 7 atoms): 5 to 404 s each on 4 vCPUs (AMD EPYC).", "single points in four functionals, with PBE0's charges and bond orders, in the DFT code, 5 runs (1 to 7 atoms): 4 to 34 s each on 4 vCPUs (AMD EPYC).", "CCSD(T) in a triple-zeta basis, and MP2 in a quadruple-zeta one, in the DFT code, 2 runs (4 to 5 atoms): 16 to 26 s each on 8 vCPUs (AMD EPYC).", "CCSD(T) in a triple-zeta basis, and MP2 in a quadruple-zeta one, in the DFT code, 2 runs (1 to 3 atoms): 3 to 5 s each on 4 vCPUs (AMD EPYC).", "search for a saddle point, with the learned potential OrbMol-v2 (8 atoms): 58 s on 4 vCPUs (Intel Xeon).", "PBE0-D3(BJ) saddle search and vibrations, in the DFT code (8 atoms): 206 s on 8 vCPUs (AMD EPYC)."]}